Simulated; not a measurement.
{"formula": "Sc2Te", "space_group": "I4/mmm", "property": "relaxed structure and formation energy", "method": {"name": "r²SCAN", "program": "dft", "known_error": "On compounds other than oxides and halides in our tests, it missed measured formation enthalpies by 0.06 eV per atom and volumes by 1.6% on average. Its competing phases and elements may have used any of our builds. Put on one zero, their energies agreed within 0.13 meV per atom in nine of ten, but about one magnetic run in fifty ended in another state."}, "notes": ["A learned potential took the relaxation's first steps, and DFT finished it. No distortion of lower symmetry was looked for, except any that an order of spins or orbitals brings, so the crystal may be unstable against one.", "The values with spin–orbit coupling rest on a further run, with no atom moved and the spins started along c. All the others leave it out.", "The hull is built from a list of measured and predicted phases of these elements, in the same method. Most of those were relaxed by a learned potential and then loosely by DFT, which in a few left the potential's cell as it was.", "In our tests the cohesive energies of 22 transition metals missed by 0.4 eV per atom on average, and a compound carries its elements' errors in proportion.", "The states at the Fermi level are averaged over about 0.1 eV.", "A label such as Sc1 counts that element's sites, in the structure's order.", "The formation energy is relative to hcp Sc (ferromagnetic in r²SCAN, unlike the real metal; the moments lower that metal by about 40 meV per Sc atom) and trigonal Te.", "r²SCAN can give a metal moments that are too large, or that the real one lacks, and can choose the wrong order."], "caution": "Some of these results are doubtful; see the notes after them.", "structure": {"cell": {"a": 4.111, "c": 16.159}, "sites": [["Sc", "4c", 0, 0.5, 0], ["Sc", "4e", 0, 0, 0.1806], ["Te", "4e", 0, 0, 0.3627]], "relaxed_in": "r²SCAN", "before_relaxation": {"source": "a calculated one from the Alexandria database", "space_group": "I4/mmm", "cell": {"a": 4.122, "c": 16.143}, "sites": [["Sc", "4c", 0, 0.5, 0], ["Sc", "4e", 0, 0, 0.1796], ["Te", "4e", 0, 0, 0.3622]]}}, "values": {"formation_energy_eV_per_atom": -0.883, "energy_above_hull_meV_per_atom": 41, "cohesive_energy_eV_per_atom": 4.32, "band_gap_eV": 0.0, "states_at_fermi_level_per_eV_per_atom": 0.54, "unenhanced_sommerfeld_coefficient_mJ_per_K2_per_mol_of_atoms": 1.28, "density_g_per_cm3": 5.29, "volume_Å3_per_atom": 22.76, "magnetic_order": "antiferromagnetic", "kind_of_order_is_decided_in_this_method": false, "net_moment_μB_per_formula_unit": 0.0, "formation_energy_with_spin_orbit_eV_per_atom": -0.875, "band_gap_with_spin_orbit_eV": 0.0, "states_at_fermi_level_with_spin_orbit_per_eV_per_atom": 0.54, "dimensions_of_bonding": 3, "is_polar": false, "nearest_neighbours_Å": {"Sc–Sc": 2.91, "Sc–Te": 2.94}, "neighbours": {"Sc1": "8 Sc (4 at 2.91 and 4 at 3.57 Å) and 4 Te at 3.02 Å", "Sc2": "5 Te (1 at 2.94 and 4 at 2.99 Å) and 8 Sc (4 at 3.57 and 4 at 3.67 Å)", "Te": "9 Sc (1 at 2.94, 4 at 2.99 and 4 at 3.02 Å)"}, "lowest_mixture_of_other_formulas": [{"formula": "Sc8Te3", "space_group": "C2/m", "share_of_atoms": 0.524, "formation_energy_eV_per_atom": -0.761, "structure_is_from": "the Materials Project"}, {"formula": "Sc3Te2", "space_group": "Pnma", "share_of_atoms": 0.476, "formation_energy_eV_per_atom": -1.089, "structure_is_from": "Alexandria"}], "energy_above_that_mixture_meV_per_atom": 34}, "notes_on_the_results": {"notes": ["Through its 4 Te, Sc1 shares edges with 10 Sc, and corners with 12 Sc (Sc–Te–Sc 130 to 137°). Through its 5 Te, Sc2 shares edges with 12 Sc, and corners with 16 Sc (Sc–Te–Sc 130 to 153°).", "The crystal lies 41 meV per atom above another structure of this formula, one from the Materials Project in space group Pnma. That structure has a formation energy of −0.924 eV per atom and 23.7 Å³ per atom, and is listed with 36 atoms in its primitive cell. On its own mesh of k-points, that structure's gap is zero in r²SCAN. The Materials Project or the COD lists a sample in that space group.", "The magnetic order is undecided, since the lowest states are too close to rank with confidence."]}, "run_times": {"relaxation_and_ground_state": ["The learned potential PET-MAD, first guess at the structure, which DFT may not use (6 atoms): 9 s on 4 vCPUs (AMD EPYC).", "r²SCAN single point, 10 runs: from 8 s (6 atoms, 64 k-points, spin-polarised) to 56 s (12 atoms, 144 k-points, spin-polarised, light settings) on 4 vCPUs (Intel Xeon), summing to 4.2 min.", "r²SCAN single point, 5 runs (spin-polarised): from 24 s (12 atoms, 392 k-points) to 57 s (24 atoms, 108 k-points, light settings) on 16 vCPUs (Intel Xeon), summing to 3.5 min.", "r²SCAN relaxation (6 atoms, 400 k-points, spin-polarised, 5 steps): 7 s on 16 vCPUs (AMD EPYC).", "r²SCAN single point, 2 runs (spin-polarised, light settings): 52 s (6 atoms, 243 k-points) and 69 s (12 atoms, 144 k-points) on 4 vCPUs (Intel Xeon).", "r²SCAN single point with band energies (12 atoms, 392 k-points, bands at 103 k-points, spin-polarised): 72 s on 16 vCPUs (Intel Xeon).", "r²SCAN single point with density of states (12 atoms, 98 k-points, 784-point k-mesh for the density of states, spin-polarised): 28 s on 16 vCPUs (Intel Xeon).", "r²SCAN+SOC single point with density of states (12 atoms, 98 k-points, 784-point k-mesh for the density of states): 85 s on 16 vCPUs (Intel Xeon).", "Together these used 2.2 vCPU-hours."]}}